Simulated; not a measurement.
{"formula": "Ba2Bi2O2Te3", "space_group": "C2/m", "property": "refractive index and optical absorption", "method": {"name": "r²SCAN+rVV10 by independent particles, moved to HSE06's gap, without excitons, local fields, phonons or spin–orbit coupling", "program": "dft", "known_error": "In our test on PbTe, whose gap spin–orbit coupling nearly closes, this method falsely made it a solar cell of 28% efficiency."}, "notes": ["If p, d or f levels of Bi and Te form a band edge, spin–orbit coupling mixes them, which can shrink the spread between polarisations.", "The onsets share the error of HSE06's gap. In our tests on 56 compounds of Tl, Pb or Bi, HSE06 without spin–orbit coupling missed the measured gap by 0.5 eV on average, and was usually too wide.", "Coordinates of k are in the reciprocal axes of the conventional cell.", "The remaining notes are on the crystal's structure and ground state.", "Without spin–orbit coupling, the gap in r²SCAN+rVV10 of a compound of Pb, Bi or Po can be far wider than the real one, as it is in PbTe and Bi₂Te₃.", "With spin–orbit coupling a gap in r²SCAN+rVV10 is usually too narrow, so it needn't be nearer the real one than the gap without."], "caution": "Some of these results are doubtful; see the notes after them.", "structure": {"cell": {"a": 14.518, "b": 4.378, "c": 9.961, "beta": 121.57}, "sites": [["Ba", "4i", 0.1124, 0, 0.4072], ["Bi", "4i", 0.3136, 0, 0.8603], ["O", "4i", 0.3126, 0, 0.648], ["Te", "2a", 0, 0, 0], ["Te", "4i", 0.3637, 0, 0.2655]], "relaxed_in": "r²SCAN+rVV10", "starting_structure": "a calculated one, made by putting other elements into a structure from the Materials Project or the Crystallography Open Database and relaxing it with the learned potential PET-OMat"}, "values": {"refractive_index_at_long_wavelengths": 3.27, "electronic_permittivity": 11.0, "refractive_index_at_589_nm": 5.08, "refractive_index_at_589_nm_by_polarisation": {"along c": 2.75, "perpendicular to the bc plane": 5.43, "along b": 7.06}, "birefringence_at_long_wavelengths": 1.246, "birefringence_at_589_nm": 4.31, "abbe_number": null, "onset_of_direct_absorption_at_1_per_μm_eV": 1.88, "onset_above_band_gap_eV": 0.17, "onset_of_direct_absorption_at_10_per_μm_eV": 2.06, "direct_absorption_at_589_nm_per_μm": 18, "efficiency_of_an_ideal_solar_cell_0.5_μm_thick_by_direct_absorption_percent": 23.6}, "ground_state": {"method": "r²SCAN+rVV10", "program": "dft", "energy_above_hull_meV_per_atom": 0, "magnetic_order": "none"}, "notes_on_the_results": {"notes": ["Spin–orbit coupling takes much of HSE06's gap, so this spectrum, which lacks it, may be far from the real one.", "Every transition is moved up by 0.21 eV, which makes the least direct gap 1.75 eV, as in HSE06. The band gap in HSE06 is 1.70 eV, and without phonons nothing is absorbed between the two.", "The transition across r²SCAN+rVV10's least direct gap, at the zone-boundary point k = (1, 0, 0), is allowed: its Kane energy 2|p|²/m is 1.65 eV, as a mean over polarisations.", "Some polarisation reaches 1 per μm at 1.77 eV, and at 2.10 eV all of them do, a spread of 0.33 eV. The first polarisation lies perpendicular to the bc plane and the last at 3° from c, 84° apart.", "Up to 9 eV, the mean ε₂, smoothed, has peaks of 23 at 2.7 eV, 7.6 at 4.4 eV and 5.6 at 6.8 eV.", "Light of 589 nm lies above the direct gap, so the index there is the real part of a complex one, which we haven't tested and which can change fast with the wavelength. The mean index rises by 0.2521 from 656 to 486 nm, for an Abbe number of 16.1, which doesn't count, since the crystal absorbs at or near those wavelengths.", "The mean indices, the absorption, its onsets and the efficiency are from n and k averaged over the three principal polarisations, whose permittivities are the eigenvalues of the complex tensor. The electronic permittivity is the mean of those eigenvalues in the static limit, and so needn't be the mean index squared. At 589 nm the three polarisations have indices of 2.75, 5.43 and 7.06, and coefficients 4πk/λ of 1.1, 11 and 42 per μm. The onsets that are given for single polarisations are for linear ones, which needn't be these. Where the polarisations differ much, a real film or powder can be far from their mean, depending on its grains' size and orientation.", "Sunlight (AM1.5G) offers 22.3 mA/cm² above the band gap of 1.70 eV, of which a film 500 nm thick on a mirror, with no reflection at its front, absorbs 18.3. With only the radiative loss of a perfect absorber with that gap, a film's efficiency would be 23.6%.", "Spin–orbit coupling, which is left out, narrows the least direct gap by 0.76 eV, and may move the onsets by as much. A solar cell's efficiency could be far from this one."]}, "run_times": {"this_property": ["HSE06 single point with band energies (9 atoms, 54 k-points, bands at 5 k-points): 28 s on 16 vCPUs (AMD EPYC).", "r²SCAN+rVV10 single point with independent-particle optics, 2 runs (9 atoms, 81 k-points): 28 s (1 k-point for the optics, 28 empty bands) and 11 min (58 empty bands) on 4 vCPUs (AMD EPYC).", "Together these used 52 vCPU-minutes."]}}